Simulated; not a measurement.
{"formula": "MgAl2O4", "space_group": "Pnma", "property": "point defect", "of": {"defect": "Cl on O's site", "site": ["O", "4c", 0.2992, 0.25, 0.8315]}, "method": {"name": "HSE06 supercell at one k-point, with the atoms held where r²SCAN left them after a search in PBEsol, and corrected for its size", "program": "VASP 6.6.1, with our DFT code for the band gap and the permittivities, and pydefect 0.10.1 for the correction", "known_error": "Twenty donors' levels were 0.13 eV from measured ones on average, but the eight deeper than 0.1 eV were 0.3 off and the worst 1.2."}, "notes": ["Only the nearest neighbours are listed, so longer bonds may be left out.", "The remaining notes are on the crystal's structure and ground state.", "The measured crystal that matches it was made under high pressure, and may be only metastable at normal pressure.", "A real form can lie above another if it is made at high pressure or temperature. DFT can also misrank two forms, as r²SCAN puts rutile above anatase, and hcp Co above bcc.", "The gap in r²SCAN is typically 20 to 30% too narrow, by our tests."], "caution": "Some of these results are doubtful; see the notes after them.", "values": {"host_band_gap_eV": 7.13, "stable_charges": [1, 0], "further_charges_may_be_stable": true, "transition_levels": [{"charges": "+1/0", "above_valence_band_eV": null, "below_conduction_band_eV": null}]}, "structure": {"cell": {"a": 8.661, "b": 2.784, "c": 9.932}, "sites": [["Mg", "4c", 0.2451, 0.25, 0.1524], ["Al", "4c", 0.0585, 0.25, 0.3834], ["Al", "4c", 0.0868, 0.25, 0.8967], ["O", "4c", 0.0883, 0.25, 0.5706], ["O", "4c", 0.2992, 0.25, 0.8315], ["O", "4c", 0.3799, 0.25, 0.5292], ["O", "4c", 0.4638, 0.25, 0.2838]], "relaxed_in": "r²SCAN", "starting_structure": "a measured one from the Crystallography Open Database"}, "ground_state": {"method": "r²SCAN", "program": "our DFT code", "energy_above_hull_meV_per_atom": 90, "magnetic_order": "none"}, "notes_on_the_results": {"notes": ["Charges from +1 to −1 were calculated, in a supercell of 112 atoms whose images lie 10.3 Å apart. There, at one mean-value k-point, away from Γ, VASP relaxed 13 defect structures with PBEsol, and then, with r²SCAN, the best at each charge that the defect held. A relaxation stops, often at its first step in the second functional, once it is predicted to gain under 4 meV more in the first or 8 meV in the second, and that gain is counted. One that runs out of steps may have up to 50 meV left. The size correction (after Kumagai and Oba) uses a static permittivity of 12 to 20 by axis. Of three sites it is on the one that is lowest at a charge of +1, by 0.50 and 1.01 eV in PBEsol. Its other charges were started only there, and on another site its levels may differ. Of the four sites that O has, only three were calculated.", "VASP then ran HSE06 on two of the defect's structures and on the perfect cell, with the atoms held. Those are the states that were stable in r²SCAN or might become so, and the hybrid hasn't tested any other charge. The valence-band top is the perfect cell's highest level, moved by r²SCAN's step from its k-point to the true top, and the gap of 7.1 eV is HSE06's by our DFT code.", "As the Fermi level rises through the gap, the defect's charge goes from +1 to 0. (+1/0) isn't settled: at a charge of 0, the search for a trapped electron found only one that has at most a quarter of its orbital on any one atom, and whose depth this method can't give. It isn't known whether the defect can turn negative.", "Counting from the valence-band top, the study from r²SCAN's energies, in the same gap, has (+1/0) not settled.", "At a charge of +1, it has 3 Al at 2.24 Å and 2 Mg at 2.43 Å, where O had 3 Al at 1.94 Å and 2 Mg at 2.29 Å.", "In HSE06 some of the charge is in a band at a charge of 0, so that state is left out.", "At a charge of −1 the extra electrons spread widely from each of the search's usual starting structures that settled in PBEsol, whose conduction band lies too low. So four distorted starting structures were relaxed again at a k-point where that band lies 0.95 eV higher. The lowest structure that kept those electrons localised was relaxed in r²SCAN at the usual k-point, and kept them there too.", "These further numbers aren't settled. A state at a charge of 0 isn't counted, since some of the charge is in a band. If it is counted, then by HSE06's own states, at +1 and 0, (+1/0) lies 0.36 eV inside the conduction band. The energy of an electron in a wide orbital depends on the cell. At its one k-point, the perfect crystal's lowest empty level lies 0.61 eV above the conduction-band bottom, and the electron gains up to 0.14 eV by exchange with itself.", "HSE06 often makes so wide a gap too narrow, by a few tenths of an eV or, in the widest, by over 2 eV, so levels may lie further from one edge or both than is given, and one just inside the true gap may be missed.", "The remaining notes are on the crystal's structure and ground state.", "The crystal lies 90 meV per atom above another structure of this formula, a measured one (COD 9005807) in space group Fd-3m."]}, "run_times": {"this_property": ["Our DFT code, r²SCAN single point (28 atoms, 40 k-points): 9 s on 4 vCPUs (AMD EPYC).", "Our DFT code, HSE06 single point (28 atoms, 24 k-points): 32 s on 16 vCPUs (AMD EPYC).", "Our DFT code, r²SCAN single point with band energies (28 atoms, 108 k-points, bands at 4 k-points): 39 s on 4 vCPUs (Intel Xeon).", "Our DFT code, r²SCAN DFPT Γ-point phonons, permittivity and Born charges with their ground state (28 atoms, 40 k-points, further k-points of its own for the field's response): 45 s on 16 vCPUs (AMD EPYC).", "pydefect, finite-size charge corrections, 20 runs: 2 to 4 s each on 4 vCPUs, summing to 48 s.", "Its runs, timed or not, include those on the perfect crystal, and the semilocal search for the defect's structures."]}}